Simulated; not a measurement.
{"formula": "ZrRhCu4", "space_group": "F-43m", "property": "optical response and colour of a metal", "method": {"name": "r²SCAN", "program": "dft", "known_error": "In our tests on 21 metals, its reflectance near 633 nm missed the measured one by 4 percentage points in the median, but by 19 to 28 in copper, TiN and AuAl₂, and in an earlier test by 38 in VN."}, "notes": ["The spectrum is that of independent particles, without local fields or spin–orbit coupling. The free electrons' damping isn't calculated, but taken as 0.1 eV. The transitions between bands are smeared by 0.1 eV, and their lifetimes, which would smooth peaks and dips, are left out.", "A reflectance is a flat surface's at normal incidence, and the colour is that of its mirror reflection in daylight. They and ε are means over polarisations. The film is free-standing and has that mean ε, and the sunlight is AM1.5G. The sphere is far smaller than the wavelength, and a value for a range is a mean over photon energy. The dip is the lowest clear local minimum from 390 to 750 nm, and its place is only rough.", "r²SCAN puts the filled d bands of Cu too high, so any transitions from them begin too low, in a true metal by some tenths of an eV.", "The lowest plasmon is taken as the first energy at which ε₁ rises through zero with an ε₂ under 2, or under 5 if that zero is sharp. The strongest peak of energy loss can lie far higher. Over 8 eV ε₁ often grazes zero, so the plasmon can be many eV wide, and another zero could have counted. Its energy hasn't been tested against measurement."], "structure": {"cell": {"a": 6.825}, "sites": [["Zr", "4a", 0, 0, 0], ["Rh", "4c", 0.25, 0.25, 0.25], ["Cu", "16e", 0.6244, 0.6244, 0.6244]], "relaxed_in": "r²SCAN", "starting_structure": "a calculated one from the Alexandria database"}, "values": {"unscreened_plasma_energy_of_free_electrons_eV": 3.71, "lowest_plasmon_eV": 14.11, "interband_onset_eV": null, "reflectance_percent": {"450 nm": 57, "550 nm": 60, "633 nm": 53, "650 nm": 51}, "permittivity_at_633_nm": {"ε1": 9.3, "ε2": 24}, "dip_in_reflectance": {"wavelength_nm": 390, "reflectance_percent": 46}, "interband_ε2": {"0.5 eV": 63, "0.75 eV": 49, "1 eV": 37, "1.25 eV": 44, "1.5 eV": 20, "2 eV": 25, "3 eV": 11, "5 eV": 7.1}, "colour_CIELAB": {"L*": 81, "a*": -5, "b*": 0, "C*": 5}, "sunlight_absorbed_by_an_opaque_piece_percent": 40, "daylight_through_a_10_nm_film_percent": 15, "absorption_of_a_small_sphere_in_water_um2_per_um3": {"400 to 700 nm": 12, "700 to 1350 nm": 5.3}, "mean_interband_ε2_from_800_to_2500_nm": 42}, "ground_state": {"method": "r²SCAN", "program": "dft", "energy_above_hull_meV_per_atom": 0, "magnetic_order": "none"}, "notes_on_the_results": {"notes": ["The mean ε₁ first rises through zero at 0.95 eV, but with an ε₂ of 39 that is too damped to count as a plasmon. The lowest zero that is sharp, or has little loss, is the plasmon at 14.11 eV.", "Up to 8 eV, the mean ε₂ of the transitions between bands has local peaks of 31 at 2.2 eV and 5.2 at 6.9 eV. It is already over 1 at 0.3 eV, the lowest energy that is looked at, so no onset is given. A clear window, in which it stays under 1 just above the plasmon, is looked for only where the plasmon lies under 5 eV.", "Between 0.5 and 5 eV, a small sphere of it in water absorbs with its most prominent peak at 3.08 eV, where its cross-section for each volume is 30 μm² per μm³ and ε is −2.8 + 11i. By 5 eV that cross-section has risen further, to 74. The sphere's plasmon needs ε₁ near −3.5 and a small ε₂."]}, "run_times": {"this_property": ["r²SCAN single point with independent-particle optics (6 atoms, 9×9×9 k-mesh, 36 empty bands): 2.3 min on 4 vCPUs (AMD EPYC)."]}}